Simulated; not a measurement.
{"formula": "MgO", "space_group": "R-3m", "property": "lattice thermal conductivity", "of": {"temperature_K": 600}, "method": {"name": "the phonons' Boltzmann equation with three-phonon, four-phonon and isotope scattering, and wave-like tunnelling between branches, on forces from r²SCAN", "program": "The DFT code, phono3py 4.13 and FourPhonon 1.3, with our own scripts for the force constants", "known_error": "In our test of r²SCAN near 300 K on 44 crystals that are bonded in three dimensions, it lay typically 13% above single crystals' measured values and 50% above polycrystals', and one in ten was off by a factor of 2."}, "notes": ["The conductivity is a mean over directions, for the perfect lattice as it is at 0 K, whether or not that survives to this temperature.", "The force constants were fitted to the forces in 84 randomly displaced supercells, with Born charges found by perturbation theory with r²SCAN.", "The strongest bonds set the cubic forces' share, which says little of a loosely held atom.", "The carriers' medians are weighted by the heat that each mode carries, and that of the free path needn't be the product of the other two. These medians follow whichever modes still carry the heat, so more scattering can raise them.", "Branches are counted from the lowest at each wavevector.", "The phonons' mesh has 507 wavevectors, and a listed mode's share of the heat is that of all its equivalent wavevectors together. The modes nearest Γ also stand for the longer waves that the mesh misses, so their shares, and those of the lowest frequencies, depend on the mesh. The four-phonon rates are sampled at random, so the lifetime and share of a mode that is scattered mostly that way can be far off.", "Tunnelling between branches is in the conductivity, and is left out of the shares of the heat and of the medians.", "An element's sites are numbered in the order in which the structure lists them.", "Wavevectors q are in the reciprocal axes of the conventional cell.", "The remaining notes are on the crystal's structure and ground state.", "The gap in r²SCAN is typically 20 to 30% too narrow, by our tests."], "values": {"conductivity_W_per_m_K": 9.9, "conductivity_by_axis_W_per_m_K": {"a": 11, "b": 11, "c": 7.9}, "isotopically_pure_conductivity_W_per_m_K": 10, "conductivity_in_100_nm_grains_W_per_m_K": 8.8, "conductivity_by_axis_within_one_100_nm_grain_W_per_m_K": {"a": 10, "b": 10, "c": 6.2}, "frequency_below_which_heat_is_carried_in_100_nm_grains_cm-1": {"50%": 250, "90%": 422}, "percent_of_heat_by_the_lowest_three_branches_in_100_nm_grains": 17, "lattice_thermal_diffusivity_mm2_per_s": 2.4, "isochoric_heat_capacity_MJ_per_m3_K": 4.08, "heat_carriers": {"median_free_path_nm": 4.7, "median_speed_km_per_s": 4.7, "median_lifetime_ps": 1.0, "percent_of_heat_capacity_that_carries_half_the_heat": 4.2}, "frequency_below_which_heat_is_carried_cm-1": {"50%": 238, "90%": 410}, "percent_of_heat_by_frequency_cm-1": {"0 to 100": 19, "100 to 150": 9, "150 to 200": 11, "200 to 250": 16, "250 to 300": 15, "300 to 350": 13, "350 to 400": 6, "400 to 450": 4, "450 to 500": 3, "over 500": 3}, "percent_of_heat_by_branch": {"1": 5, "2": 9, "3": 4, "4": 10, "5": 12, "6": 4, "7 to 48": 56}, "modes_that_carry_the_most_heat": [{"branch": 5, "at": "q = (0, 0, 1)", "equivalent_wavevectors": 2, "frequency_cm-1": 60, "speed_km_per_s": 11, "lifetime_ps": 35, "percent_of_heat": 5.9}, {"branch": 4, "at": "q = (1/13, 0, 0)", "equivalent_wavevectors": 6, "frequency_cm-1": 99, "speed_km_per_s": 9.7, "lifetime_ps": 4.2, "percent_of_heat": 3.3}, {"branch": 2, "at": "q = (1/13, 0, 0)", "equivalent_wavevectors": 6, "frequency_cm-1": 61, "speed_km_per_s": 6.0, "lifetime_ps": 6.2, "percent_of_heat": 1.9}, {"branch": 2, "at": "q = (1/13, 0, 1)", "equivalent_wavevectors": 6, "frequency_cm-1": 68, "speed_km_per_s": 7.4, "lifetime_ps": 4.3, "percent_of_heat": 1.6}, {"branch": 2, "at": "q = (0, 1/13, 1)", "equivalent_wavevectors": 6, "frequency_cm-1": 69, "speed_km_per_s": 7.4, "lifetime_ps": 4.0, "percent_of_heat": 1.5}, {"branch": 5, "at": "q = (1/13, 0, 1)", "equivalent_wavevectors": 6, "frequency_cm-1": 105, "speed_km_per_s": 8.9, "lifetime_ps": 2.0, "percent_of_heat": 1.1}, {"branch": 5, "at": "q = (0, 1/13, 1)", "equivalent_wavevectors": 6, "frequency_cm-1": 103, "speed_km_per_s": 8.2, "lifetime_ps": 2.2, "percent_of_heat": 1.0}, {"branch": 4, "at": "q = (0, 1/13, 1)", "equivalent_wavevectors": 6, "frequency_cm-1": 100, "speed_km_per_s": 7.0, "lifetime_ps": 4.7, "percent_of_heat": 1.0}], "heat_capacity_weighted_anharmonic_linewidth_percent_of_frequency": 2.7, "cubic_forces_at_classical_thermal_displacements_percent_of_harmonic": 19, "four_phonon_percent_of_heat_carrying_phonons_scattering": 19, "tunnelling_percent_of_conductivity": 15}, "structure": {"cell": {"a": 2.961, "c": 59.244}, "sites": [["Mg", "3a", 0, 0, 0], ["Mg", "3b", 0, 0, 0.5], ["Mg", "6c", 0, 0, 0.0846], ["Mg", "6c", 0, 0, 0.2077], ["Mg", "6c", 0, 0, 0.3756], ["O", "6c", 0, 0, 0.1461], ["O", "6c", 0, 0, 0.2692], ["O", "6c", 0, 0, 0.3129], ["O", "6c", 0, 0, 0.4385]], "relaxed_in": "r²SCAN", "starting_structure": "a calculated one from the Alexandria database"}, "ground_state": {"method": "r²SCAN", "program": "dft", "energy_above_hull_meV_per_atom": 66, "magnetic_order": "none"}, "notes_on_the_results": {"notes": ["The conductivity would be 30% higher without four-phonon scattering, and 3% lower in the relaxation-time approximation.", "Our own correction for the longest sound waves, which phono3py's mesh samples poorly, gives 5% of the conductivity.", "The grains' walls are taken to scatter every phonon. The conductivity in grains includes 1.5 W/(m K) of tunnelling, which was calculated again with the walls' scattering added to the modes' widths. The values by axis within one grain include tunnelling.", "Tunnelling isn't calculated again for the mean values without four-phonon scattering and with one isotope of each element, but is held at 1.5 W/(m K).", "By the fitted force constants, the lowest optical mode at Γ is 59 cm⁻¹, moving the atoms mostly perpendicular to c, with 54% of its kinetic energy on Mg (26% on Mg1) and 46% on O (34% on O3); and the lowest mode of the waves that double the cell, at q = (0, 0, 3/2), is 27 cm⁻¹, moving the atoms mostly perpendicular to c, with 59% of its kinetic energy on Mg (23% on Mg4 and 19% on Mg3) and 41% on O (15% on O1 and 14% on O4). Under 40 cm⁻¹ the fit can be off by tens of cm⁻¹, and can hide a weak instability. A mode can be low because its atoms are heavy, so these shares needn't show which atom is held most loosely.", "A separate calculation of its harmonic spectrum, by frozen waves, found no imaginary mode at its own wavevectors.", "The remaining notes are on the crystal's structure and ground state.", "The crystal lies 66 meV per atom above another structure of this formula, a measured one (COD 9006768) in space group Fm-3m."]}, "run_times": {"this_property": ["Drawing of randomly displaced supercells: 2 s on 4 vCPUs (AMD EPYC).", "r²SCAN single point, 64 runs: from 5 s (80 atoms, 6 k-points) to 16 s (80 atoms, 5 k-points) on 16 vCPUs, summing to 9.0 min.", "r²SCAN single point, 24 runs: from 12 s (64 atoms, 4 k-points) to 20 s (48 atoms, 10 k-points) on 4 vCPUs (AMD EPYC), summing to 7.1 min.", "r²SCAN DFPT permittivity and Born charges with their ground state (16 atoms, 64 k-points, further k-points of its own for the field's response): 12 s on 16 vCPUs (AMD EPYC).", "phono3py and FourPhonon, phonon Boltzmann transport with three-phonon scattering and randomly sampled four-phonon processes, after a fit of force constants to given forces (16 atoms, 507 three-phonon q-points): 3.9 min on 16 vCPUs (Intel Xeon).", "Together these used 4.0 vCPU-hours."]}}